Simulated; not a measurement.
{"formula": "AgAu(CN)4", "space_group": "P2/c", "property": "Bader charges", "method": {"name": "r²SCAN, with Bader's analysis of the density", "program": "our DFT code", "known_error": "In our tests on over 100 crystals, our DFT code's and VASP's mean charges of an element differed by 0.01 e in the median, and by about 0.3 e at most, in perchlorates, where our DFT code's match a calculation with all the electrons."}, "notes": ["A Bader charge is not an oxidation state: in a salt it's usually smaller, and in an alloy it also counts how the atoms share the space.", "Our own script averages the atoms' charges, and gives any maximum of the density on a bond between two like atoms of a non-metal or metalloid to those atoms.", "The values leave out spin–orbit coupling.", "The remaining notes are on the crystal's structure and ground state.", "The gap in r²SCAN is typically 20 to 30% too narrow, by our tests."], "values": {"mean_charges_e": {"Ag": 0.77, "Au": 0.85, "C": 0.93, "N": -1.34}, "mean_basin_volumes_Å3": {"Ag": 21.6, "Au": 20.7, "C": 11.5, "N": 21.3}}, "structure": {"cell": {"a": 6.072, "b": 5.245, "c": 13.075, "beta": 109.3}, "sites": [["Ag", "2e", 0, 0.2645, 0.25], ["Au", "2b", 0.5, 0.5, 0], ["C", "4g", 0.3043, 0.4578, 0.095], ["C", "4g", 0.3368, 0.2043, 0.9109], ["N", "4g", 0.1916, 0.4282, 0.1498], ["N", "4g", 0.2477, 0.0266, 0.8628]], "relaxed_in": "r²SCAN", "starting_structure": "a calculated one from the Materials Cloud three-dimensional crystals database, as copied in the data set Massive Atomic Diversity"}, "ground_state": {"method": "r²SCAN", "program": "our DFT code", "energy_above_hull_meV_per_atom": 586, "magnetic_order": "none"}, "notes_on_the_results": {"notes": ["The basins leave out 12% of the cell, where the density is under 0.001 electrons per bohr³."]}, "run_times": {"this_property": ["Our DFT code, r²SCAN single point with Bader charges (20 atoms, 100 k-points): 11 s on 16 vCPUs (AMD EPYC)."]}}